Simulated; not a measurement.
{"formula": "Pd2ZrSn", "space_group": "Fm-3m", "property": "relaxed structure and ground state", "method": {"name": "PBEsol", "program": "VASP 6.6.1", "in_general": "The crystal is relaxed with density functional theory in VASP, a plane-wave PAW code, using PBEsol, a GGA functional, with spin. DFT starts from a learned potential's guess (PET-MAD or PET-OMat) where that lies near the starting structure, and from the starting structure too where the guess goes far. A few collinear magnetic orders are tried wherever a moment survives, and the relaxation keeps the starting symmetry unless such an order lowers it. All this is at 0 K, for perfectly ordered crystals, without zero-point energy, spin–orbit coupling, a Hubbard U or long-range dispersion forces. VASP gives the energies, forces and stresses, and our own optimiser moves the atoms and the cell, with the stress corrected for the finite cutoff."}, "values": {"volume_Å3_per_atom": 17.53, "density_g_per_cm3": 10.01, "formation_energy_eV_per_atom": -0.772, "band_gap_eV": 0.0, "magnetic_order": "none"}, "structure": {"cell": {"a": 6.546}, "sites": [["Pd", "8c", 0.25, 0.25, 0.25], ["Zr", "4a", 0, 0, 0], ["Sn", "4b", 0.5, 0.5, 0.5]], "relaxed_in": "PBEsol", "starting_structure": "a calculated one from the Materials Cloud three-dimensional crystals database, as copied in the data set Massive Atomic Diversity", "before_relaxation": {"space_group": "Fm-3m", "cell": {"a": 6.542}, "sites": [["Pd", "8c", 0.25, 0.25, 0.25], ["Zr", "4a", 0, 0, 0], ["Sn", "4b", 0.5, 0.5, 0.5]]}}, "notes_on_the_results": {"notes": ["Relaxed Pd₂ZrSn: space group Fm-3m, 4 atoms in the primitive cell, 17.53 Å³ per atom, 10.01 g/cm³", "Neighbours: Pd has 4 Sn at 2.83 Å, 4 Zr at 2.83 Å and 6 Pd at 3.27 Å. Zr has 8 Pd at 2.83 Å and 6 Sn at 3.27 Å. Sn has 8 Pd at 2.83 Å and 6 Zr at 3.27 Å.", "Formation energy: −0.772 eV per atom, from fcc Pd (space group Fm-3m, ferromagnetic in PBEsol, unlike the real metal), hcp Zr (space group P6_3/mmc) and white Sn (space group I4_1/amd; PBEsol puts this form 30 meV per atom lower than grey Sn).", "Magnetism: no moments. No lower state came from starting with parallel spins.", "Band gap (PBEsol): none, so it is a metal. The density of states at the Fermi level, averaged over about 0.1 eV, is 0.43 per eV per atom."]}, "run_times": {"this_calculation": ["VASP, PBEsol single point, 3 runs (4 atoms, light settings): from 13 s (4×4×4 k-mesh, spin-polarised) to 21 s (7×7×7 k-mesh, spin-polarised) on 16 vCPUs (AMD EPYC), summing to 49 s.", "The learned potential PET-OMat, finite-difference Hessian to precondition DFT's relaxation, 2 runs (4 atoms): 11 to 13 s each on 4 vCPUs (AMD EPYC).", "VASP, PBEsol relaxation, 2 runs (4 atoms, 3 steps): 40 s (7×7×7 k-mesh) and 99 s (12×12×12 k-mesh) on 16 vCPUs (AMD EPYC).", "VASP, PBEsol single point with band energies (4 atoms, 9×9×9 k-mesh, bands at 72 k-points): 29 s on 16 vCPUs (AMD EPYC).", "Together these used 59 vCPU-minutes."]}}